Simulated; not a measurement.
{"formula": "Ta3W2Rh", "space_group": "P4/mmm", "property": "plasma frequency and Fermi velocity", "method": {"name": "r²SCAN", "program": "The DFT code and BoltzTraP2 26.3.1", "known_error": "In our tests on 28 metals, its plasma frequencies missed the measured ones by 13% in the median and were mostly too high, most of all in the magnets Fe and FeSn, at 1.7 and 2.6 times the measured."}, "notes": ["BoltzTraP2 interpolated the bands from 1265 irreducible k-points. The sums over the Fermi surface are at 300 K, without spin–orbit coupling. The plasma frequency is Drude's, unscreened. All electrons are taken to have one mean free path λ, which isn't calculated. Correlations that make electrons heavier are left out."], "structure": {"cell": {"a": 3.22, "c": 9.574}, "sites": [["Ta", "1a", 0, 0, 0], ["Ta", "2g", 0, 0, 0.3322], ["W", "2h", 0.5, 0.5, 0.1709], ["Rh", "1d", 0.5, 0.5, 0.5]], "relaxed_in": "r²SCAN", "starting_structure": "a calculated one from the Alexandria database"}, "values": {"plasma_frequency_eV": 4.46, "rms_fermi_velocity_1e5_m_per_s": 4.1, "resistivity_times_mean_free_path_1e-16_ohm_m2": 11.6, "lowest_plasma_frequency_eV": 3.72, "highest_plasma_frequency_eV": 4.79, "resistivity_times_mean_free_path_along_best_axis_1e-16_ohm_m2": 10.2, "resistivity_times_mean_free_path_along_worst_axis_1e-16_ohm_m2": 16.2}, "ground_state": {"method": "r²SCAN", "program": "dft", "energy_above_hull_meV_per_atom": 31, "magnetic_order": "none"}, "notes_on_the_results": {"notes": ["The plasma frequency is 4.79 eV in the ab plane and 3.72 along c, with a root mean square of 4.46. On their own k-mesh, these sums have 0.75 states per eV and atom at the Fermi level.", "The resistivity times λ is 10.2 × 10⁻¹⁶ Ω m² in the ab plane and 16.2 along c, with a harmonic mean of 11.6."]}, "run_times": {"this_property": ["r²SCAN single point with band energies, 5 runs (6 atoms, 432 k-points): from 10 s (bands at 84 k-points) to 24 s (bands at 320 k-points) on 4 vCPUs (AMD EPYC), summing to 88 s.", "r²SCAN single point with band energies, 2 runs (6 atoms, 432 k-points): 9 s (bands at 480 k-points) and 12 s (bands at 1,265 k-points) on 16 vCPUs (AMD EPYC).", "BoltzTraP2, band interpolation and Boltzmann transport, 4 runs (6 atoms, 7 bands): from 7 s (84 irreducible k-points) to 20 s (1,265 irreducible k-points) on 4 vCPUs (AMD EPYC), summing to 43 s.", "Together these used 14 vCPU-minutes."]}}